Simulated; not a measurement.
{"material": "amorphous Sc₀.₇Mg₀.₃O₁.₃₅ on SiGe₃", "family": "amorphous insulators on silicon, germanium and other cubic channels", "design": {"channel": "SiGe3", "host": "Sc", "guest": "Mg", "share": 0.3, "nitrogen": 0}, "what": "one cell of amorphous Sc₀.₇Mg₀.₃O₁.₃₅", "formula": "Mg14Sc34O65", "method": "Quenched from the melt with the learned potential PET-MAD, which also gave the vibrations, and relaxed with its cell in r²SCAN (our DFT code). The gap with vibrations is from one snapshot, so its difference from the gap at rest is noisy. A gap is at Γ. It passes over one filled level for every 20 anions, and up to as many empty ones that are spread over fewer than ten atoms. Our DFT code is version 0.2.0, and VASP is version 6.6.1, in our patched build r10. PET-MAD gives forces in two ways, as the gradient of its energy and by a quicker direct prediction, which needn't agree with it. This cell was quenched with the gradient, and the glasses in the method's own check against measurements with the direct forces. The optical permittivity is from r²SCAN in VASP.", "check_against_measurements": {"summary": "This method failed its check, against internal photoemission from one group on 12 channels and photoemission from seven groups on silicon. Between channels, a change in the insulator's conduction edge over the channel's valence edge was 0.68 eV off (root mean square), where 0.5 was allowed and predicting no change gives 0.70. A change of insulator was 0.69 eV off for electrons, against 0.64, and 0.87 for holes, against 0.92. Without silica, both were about twice as far off as predicting no change. Against internal photoemission, the conduction edges of insulators other than silica lay 0.5 eV too low on silicon, on average, and 0.5 eV too high on germanium. Barriers for holes were 0.7 eV too high on average, and Al₂O₃'s and HfO₂'s on silicon 0.9 to 2.3 eV too high. Nine of the alloy channels weren't compared, SiGe among them. The channel's gap, which the barrier for electrons subtracts, is unchecked, as are the density, the permittivity and the bonds.", "properties": {}}, "caveats": ["By our own rule, a cell is partly crystallised if its cations' strongest Bragg peak is over half a perfect crystal's. Glassy ones have 0.15 to 0.4 of it, and some lie between.", "The hybrid's gaps of these glasses can miss those of real films by about 2 eV either way. Silica's is 9.9 eV against a measured 8.9 (Afanas'ev and Stesmans, 2000)."], "quench_ps": 13.8, "partly_crystallised": false, "density_g_cm3": 3.508, "optical_permittivity_zz": 3.843, "gap_ev": {"r2scan": 4.263, "hse06": 5.351, "dielectric_dependent_pbe0": 6.193, "dielectric_dependent_pbe0_with_vibrations": 5.957}, "cations": {"Mg": {"anions_around": 4.786, "median_bond_angstrom": 2.025}, "Sc": {"anions_around": 5.676, "median_bond_angstrom": 2.091}}, "largest_force_left_ev_angstrom": 0.037, "structure_from_learned_potential": {"lattice_angstrom": [[11.14, 0.0, 0.0], [0.0, 11.14, 0.0], [0.0, 0.0, 11.14]], "sites_fractional": [["Sc", 0.3514, 0.5689, 0.7688], ["Mg", 0.428, 0.5281, 0.4351], ["Sc", 0.5348, 0.4314, 0.9267], ["O", 0.2761, 0.2897, 0.625], ["O", 0.6641, 0.8741, 0.4909], ["O", 0.7902, 0.4732, 0.6502], ["Sc", 0.9695, 0.1042, 0.467], ["Sc", 0.1779, 0.5881, 0.0019], ["O", 0.1982, 0.3909, 0.3694], ["Sc", 0.4021, 0.6147, 0.1575], ["O", 0.7317, 0.3589, 0.358], ["O", 0.6749, 0.6286, 0.2332], ["Sc", 0.8212, 0.2297, 0.2516], ["Sc", 0.5343, 0.8192, 0.6341], ["Sc", 0.3693, 0.0785, 0.8671], ["O", 0.008, 0.0931, 0.8803], ["O", 0.3415, 0.6221, 0.9376], ["O", 0.3278, 0.1544, 0.39], ["O", 0.9086, 0.9395, 0.5463], ["O", 0.5244, 0.3968, 0.5361], ["O", 0.51, 0.6669, 0.5225], ["O", 0.7225, 0.5058, 0.9293], ["Sc", 0.9381, 0.7311, 0.9663], ["O", 0.2237, 0.1888, 0.8953], ["Sc", 0.8562, 0.6464, 0.2769], ["O", 0.957, 0.6846, 0.5533], ["O", 0.182, 0.5474, 0.7166], ["O", 0.5302, 0.9214, 0.794], ["Sc", 0.7976, 0.3506, 0.9655], ["Sc", 0.4674, 0.0263, 0.3566], ["O", 0.214, 0.2492, 0.1677], ["O", 0.4716, 0.1684, 0.7344], ["O", 0.0722, 0.866, 0.7709], ["Sc", 0.6469, 0.1373, 0.7843], ["Mg", 0.8787, 0.3063, 0.6758], ["O", 0.9718, 0.6188, 0.8259], ["O", 0.1134, 0.757, 0.0233], ["Sc", 0.1481, 0.1931, 0.7267], ["Sc", 0.208, 0.8345, 0.1716], ["Sc", 0.6271, 0.4453, 0.2289], ["Mg", 0.8014, 0.7746, 0.5515], ["Mg", 0.0451, 0.4638, 0.7981], ["Sc", 0.3747, 0.1234, 0.5704], ["O", 0.5481, 0.1121, 0.5028], ["O", 0.2514, 0.0591, 0.6871], ["O", 0.7077, 0.0706, 0.9535], ["O", 0.0168, 0.4071, 0.6037], ["Mg", 0.2868, 0.3254, 0.9872], ["O", 0.523, 0.1658, 0.2482], ["O", 0.7922, 0.0636, 0.183], ["Sc", 0.1022, 0.9434, 0.9389], ["Mg", 0.4456, 0.3428, 0.6965], ["O", 0.788, 0.1116, 0.4126], ["O", 0.3718, 0.3967, 0.849], ["O", 0.8749, 0.8161, 0.3284], ["Mg", 0.0684, 0.6984, 0.6903], ["Mg", 0.1657, 0.5787, 0.3336], ["O", 0.4626, 0.0494, 0.0146], ["Sc", 0.0838, 0.3551, 0.2479], ["Sc", 0.1877, 0.4317, 0.5514], ["O", 0.1282, 0.9897, 0.119], ["Mg", 0.3083, 0.7566, 0.453], ["O", 0.2698, 0.5776, 0.4828], ["O", 0.7486, 0.6215, 0.4492], ["O", 0.7291, 0.2145, 0.6386], ["O", 0.0926, 0.0026, 0.3907], ["O", 0.5427, 0.5394, 0.073], ["Sc", 0.5745, 0.1801, 0.0712], ["O", 0.6382, 0.2823, 0.8962], ["Sc", 0.7574, 0.9533, 0.316], ["O", 0.7704, 0.7359, 0.9014], ["Sc", 0.596, 0.7336, 0.3703], ["Mg", 0.0529, 0.2522, 0.9605], ["O", 0.5297, 0.5105, 0.7502], ["Sc", 0.1938, 0.0819, 0.2636], ["Sc", 0.691, 0.8934, 0.8815], ["O", 0.7034, 0.3178, 0.1259], ["O", 0.4445, 0.3093, 0.068], ["Sc", 0.2527, 0.8802, 0.6924], ["O", 0.1706, 0.7949, 0.5652], ["Mg", 0.4785, 0.9097, 0.1296], ["Mg", 0.9433, 0.9944, 0.7246], ["O", 0.5869, 0.9021, 0.2711], ["Mg", 0.792, 0.6001, 0.7895], ["O", 0.283, 0.9199, 0.8828], ["Sc", 0.6307, 0.5518, 0.6035], ["O", 0.9249, 0.251, 0.0823], ["O", 0.5786, 0.8058, 0.0099], ["O", 0.9327, 0.332, 0.8414], ["O", 0.1572, 0.7556, 0.3253], ["Sc", 0.3775, 0.2844, 0.2533], ["O", 0.6881, 0.7118, 0.6808], ["O", 0.4592, 0.4428, 0.2862], ["Sc", 0.6426, 0.2655, 0.4871], ["O", 0.9908, 0.2292, 0.3279], ["O", 0.1296, 0.4193, 0.9625], ["O", 0.4263, 0.6901, 0.3168], ["O", 0.2295, 0.5538, 0.1664], ["Sc", 0.9, 0.5217, 0.5099], ["O", 0.3825, 0.748, 0.7324], ["O", 0.9855, 0.5225, 0.3319], ["Mg", 0.7299, 0.0284, 0.5641], ["O", 0.9144, 0.906, 0.9807], ["O", 0.3946, 0.9176, 0.5344], ["Sc", 0.4174, 0.7989, 0.912], ["O", 0.332, 0.9607, 0.249], ["O", 0.7597, 0.9913, 0.736], ["O", 0.361, 0.7827, 0.0934], ["Sc", 0.0385, 0.8347, 0.4461], ["O", 0.9942, 0.1563, 0.637], ["Sc", 0.6869, 0.6536, 0.0417], ["Sc", 0.8734, 0.0691, 0.0226], ["O", 0.8695, 0.6385, 0.101]]}, "structure_after_r2scan": {"lattice_angstrom": [[10.683, 0.477, 0.103], [0.477, 11.507, 0.37], [0.103, 0.37, 11.233]], "sites_fractional": [["Sc", 0.3486, 0.5747, 0.788], ["Mg", 0.4101, 0.4736, 0.4144], ["Sc", 0.5774, 0.4422, 0.9096], ["O", 0.2666, 0.2852, 0.6385], ["O", 0.639, 0.911, 0.4862], ["O", 0.7857, 0.4908, 0.6429], ["Sc", 0.9531, 0.1076, 0.476], ["Sc", 0.1335, 0.5953, 0.0352], ["O", 0.2377, 0.3806, 0.3736], ["Sc", 0.3933, 0.609, 0.1268], ["O", 0.7506, 0.3636, 0.3452], ["O", 0.7106, 0.6195, 0.2077], ["Sc", 0.8257, 0.2288, 0.2429], ["Sc", 0.5258, 0.8299, 0.6335], ["Sc", 0.3774, 0.0699, 0.8677], ["O", 0.0169, 0.0977, 0.8959], ["O", 0.3127, 0.6294, 0.9506], ["O", 0.3093, 0.1357, 0.3985], ["O", 0.8923, 0.939, 0.5476], ["O", 0.5157, 0.4158, 0.5605], ["O", 0.4856, 0.7036, 0.5016], ["O", 0.7608, 0.513, 0.9255], ["Sc", 0.9431, 0.7573, 0.9227], ["O", 0.2391, 0.1972, 0.9114], ["Sc", 0.8786, 0.6649, 0.2452], ["O", 0.9542, 0.6828, 0.5398], ["O", 0.192, 0.5309, 0.7048], ["O", 0.514, 0.9092, 0.7994], ["Sc", 0.8423, 0.3512, 0.954], ["Sc", 0.4591, 0.9968, 0.3849], ["O", 0.2038, 0.2423, 0.1778], ["O", 0.4809, 0.1699, 0.7498], ["O", 0.0569, 0.8625, 0.7876], ["Sc", 0.6657, 0.1672, 0.774], ["Mg", 0.8731, 0.3256, 0.6633], ["O", 0.9808, 0.6235, 0.8131], ["O", 0.1067, 0.78, 0.0399], ["Sc", 0.1121, 0.1926, 0.7647], ["Sc", 0.2017, 0.8473, 0.1819], ["Sc", 0.628, 0.4443, 0.222], ["Mg", 0.7851, 0.7843, 0.5245], ["Mg", 0.0685, 0.4681, 0.8204], ["Sc", 0.3573, 0.1282, 0.579], ["O", 0.533, 0.1351, 0.5085], ["O", 0.2454, 0.0642, 0.7149], ["O", 0.6985, 0.0936, 0.9456], ["O", 0.008, 0.3963, 0.5538], ["Mg", 0.3004, 0.3342, 0.9836], ["O", 0.52, 0.1136, 0.2548], ["O", 0.7668, 0.0757, 0.1741], ["Sc", 0.1006, 0.9383, 0.9468], ["Mg", 0.426, 0.3322, 0.7013], ["O", 0.7773, 0.1166, 0.3993], ["O", 0.4021, 0.4052, 0.8519], ["O", 0.864, 0.8225, 0.3287], ["Mg", 0.0734, 0.6846, 0.6735], ["Mg", 0.1646, 0.5873, 0.334], ["O", 0.4731, 0.0415, 0.0187], ["Sc", 0.0953, 0.3579, 0.2773], ["Sc", 0.1846, 0.4261, 0.5552], ["O", 0.1189, 0.0116, 0.1182], ["Mg", 0.3004, 0.7307, 0.4793], ["O", 0.2656, 0.5688, 0.4756], ["O", 0.7321, 0.632, 0.4381], ["O", 0.7381, 0.2277, 0.6132], ["O", 0.0746, 0.9971, 0.3949], ["O", 0.5537, 0.5398, 0.0551], ["Sc", 0.581, 0.1603, 0.0887], ["O", 0.7007, 0.3126, 0.8534], ["Sc", 0.7344, 0.9629, 0.3139], ["O", 0.7669, 0.7503, 0.8787], ["Sc", 0.5879, 0.7032, 0.3413], ["Mg", 0.1104, 0.1795, 0.039], ["O", 0.5431, 0.5604, 0.7706], ["Sc", 0.1817, 0.0822, 0.2832], ["Sc", 0.6767, 0.9135, 0.8939], ["O", 0.7044, 0.3213, 0.112], ["O", 0.4453, 0.2952, 0.0898], ["Sc", 0.2402, 0.8914, 0.6978], ["O", 0.1633, 0.8007, 0.5748], ["Mg", 0.4724, 0.9077, 0.1361], ["Mg", 0.9275, 0.9855, 0.7153], ["O", 0.5821, 0.8726, 0.2727], ["Mg", 0.7929, 0.6143, 0.7725], ["O", 0.2803, 0.9191, 0.8961], ["Sc", 0.6125, 0.5682, 0.5997], ["O", 0.9355, 0.2352, 0.0801], ["O", 0.5794, 0.8013, 0.0142], ["O", 0.9735, 0.3331, 0.8121], ["O", 0.1573, 0.7566, 0.3312], ["Sc", 0.3838, 0.2542, 0.2633], ["O", 0.683, 0.721, 0.6565], ["O", 0.507, 0.3517, 0.3289], ["Sc", 0.6293, 0.2807, 0.4678], ["O", 0.0015, 0.2225, 0.3324], ["O", 0.1378, 0.4383, 0.9784], ["O", 0.4782, 0.5819, 0.2881], ["O", 0.2275, 0.5496, 0.1781], ["Sc", 0.8906, 0.5324, 0.4943], ["O", 0.3676, 0.7512, 0.7367], ["O", 0.9937, 0.5306, 0.3203], ["Mg", 0.7045, 0.044, 0.5601], ["O", 0.8844, 0.9164, 0.972], ["O", 0.3793, 0.9416, 0.5558], ["Sc", 0.4154, 0.7924, 0.9135], ["O", 0.3235, 0.9489, 0.2664], ["O", 0.7417, 0.0049, 0.736], ["O", 0.3626, 0.7804, 0.1107], ["Sc", 0.0266, 0.8385, 0.4472], ["O", 0.99, 0.14, 0.6448], ["Sc", 0.7035, 0.6509, 0.0264], ["Sc", 0.8654, 0.0751, 0.0199], ["O", 0.9194, 0.6467, 0.0733]]}, "run_times": ["r²SCAN and HSE06 on the channel's crystal in our DFT code (8 atoms): 227 s on 16 vCPUs (AMD EPYC).", "melt and quench of the insulator on the channel with PET-MAD, 10 runs (238 atoms): 655 to 1,676 s each on 16 vCPUs (AMD EPYC, Intel Xeon).", "r²SCAN relaxation of the stack in our DFT code, 10 runs (238 atoms): 207 to 907 s each on 16 vCPUs (AMD EPYC, Intel Xeon).", "melt, quench and vibrations of the glass with PET-MAD, on its energy's gradient, 6 runs (113 atoms): 3,272 to 5,153 s each on 4 vCPUs (AMD EPYC, Intel Xeon).", "r²SCAN relaxation of the glass in our DFT code, 6 runs (113 atoms): 91 to 219 s each on 16 vCPUs (AMD EPYC).", "levels of the glass in our DFT code, once with HSE06 and twice with dielectric-dependent PBE0, 6 runs (113 atoms): 243 to 772 s each on 16 vCPUs (AMD EPYC, Intel Xeon)."]}